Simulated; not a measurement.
{"formula": "La2Ni2Te", "space_group": "P-6m2", "property": "Bader charges", "method": {"name": "r²SCAN+rVV10, with Bader's analysis of the density", "program": "our DFT code", "known_error": "In our tests on over 100 crystals, our DFT code's and VASP's mean charges of an element differed by 0.01 e in the median, and by about 0.3 e at most, in perchlorates, where our DFT code's match a calculation with all the electrons."}, "notes": ["Sites are numbered by element in the order of the structure's list, and are given only where an element's atoms differ by 0.05 e or more.", "A Bader charge is not an oxidation state: in a salt it's usually smaller, and in an alloy it also counts how the atoms share the space.", "Our own script averages the atoms' charges, and gives any maximum of the density on a bond between two like atoms of a non-metal or metalloid to those atoms.", "Electrons between the atoms, as in an electride, count as an atom's unless the density has a maximum there.", "The values leave out spin–orbit coupling."], "values": {"mean_charges_e": {"La": 1.48, "Ni": -0.86, "Te": -1.25}, "charges_of_unlike_sites_e": {"Ni1": -0.82, "Ni2": -0.89}, "mean_basin_volumes_Å3": {"La": 23.2, "Ni": 19.0, "Te": 40.2}}, "structure": {"cell": {"a": 4.153, "c": 8.343}, "sites": [["La", "2g", 0, 0, 0.2272], ["Ni", "1c", "1/3", "2/3", 0], ["Ni", "1e", "2/3", "1/3", 0], ["Te", "1d", "1/3", "2/3", 0.5]], "relaxed_in": "r²SCAN+rVV10", "starting_structure": "a calculated one, made by putting other elements into a structure from the Materials Project or the Crystallography Open Database and relaxing it with the learned potential PET-OMat"}, "ground_state": {"method": "r²SCAN+rVV10", "program": "our DFT code", "energy_above_hull_meV_per_atom": 55, "magnetic_order": "none"}, "run_times": {"this_property": ["Our DFT code, r²SCAN+rVV10 single point with Bader charges (5 atoms, 864 k-points): 30 s on 4 vCPUs (AMD EPYC)."]}}